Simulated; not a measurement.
{"formula": "CrRh5Cu2", "space_group": "I4/mmm", "property": "magnetic ordering temperature, exchange couplings and magnons", "method": {"name": "r²SCAN linear response, with a classical Monte Carlo", "program": "The DFT code and UppASD 6.0.2"}, "notes": ["The spins are turned slightly, with all the electrons free to relax, and the energy is mapped on E = −Σ J e·e over pairs of unit vectors, so a positive J favours parallel spins.", "The Curie–Weiss temperature is much rougher than an ordering temperature, and can have the wrong sign where couplings compete.", "A coupling's neighbours are the number of such pairs that an atom of its first site has, on average.", "An element's sites are numbered as they come in the structure.", "The remaining notes are on the crystal's structure and ground state.", "r²SCAN puts the magnetic metals Cr, Fe and Co too low in energy beside many of their compounds, so one that has been made can seem unstable, most of all where that element is among its competing phases.", "r²SCAN can give a metal moments that are too large, or that the real one lacks, and can choose the wrong order."], "caution": "Some of these results are doubtful; see the notes after them.", "values": {"curie_temperature_K": 536, "mean_field_temperature_K": 658, "curie_weiss_temperature_K": 658, "model_keeps_the_order": true, "magnon_bandwidth_meV": 233, "mean_spins_by_hirshfeld_partitioning_μB": {"Cr": 2.52}, "chief_couplings": [{"pair": "Cr–Cr", "distance_Å": 3.8, "neighbours": 4, "J_meV": 2.8}, {"pair": "Cr–Cr", "distance_Å": 5.38, "neighbours": 4, "J_meV": 29.2}, {"pair": "Cr–Cr", "distance_Å": 7.6, "neighbours": 4, "J_meV": -2.2}, {"pair": "Cr–Cr", "distance_Å": 7.75, "neighbours": 8, "J_meV": 2.0}, {"pair": "Cr–Cr", "distance_Å": 9.43, "neighbours": 16, "J_meV": 2.0}, {"pair": "Cr–Cr", "distance_Å": 10.75, "neighbours": 4, "J_meV": 1.5}]}, "structure": {"cell": {"a": 3.801, "c": 14.543}, "sites": [["Cr", "2a", 0, 0, 0], ["Rh", "2b", 0, 0, 0.5], ["Rh", "8g", 0, 0.5, 0.126], ["Cu", "4e", 0, 0, 0.2503]], "relaxed_in": "r²SCAN", "starting_structure": "a calculated one from the Alexandria database"}, "ground_state": {"method": "r²SCAN", "program": "dft", "energy_above_hull_meV_per_atom": 38, "magnetic_order": "ferromagnetic"}, "notes_on_the_results": {"notes": ["In this calculation it is a metal. The moments on Rh1 (0.22 μB) and Rh2 (0.24 μB) count as induced, and not as spins. Induced moments are by Hirshfeld's partitioning. The spins of Cr are given the atoms' own moments, by Hirshfeld's partitioning, since the DFT code's figure for the moment that turns with each is much smaller, or of the other sign. The magnons depend on that choice, and are rough.", "All of one atom's couplings add up to: Cr +170 meV. The model fades them out between 12 and 24 Å, and each sum is of the faded ones, though the chief couplings are given whole.", "In the model this order is stable against every small turn, so no spiral, canting or other order lies lower.", "The magnons are from linear spin-wave theory without anisotropy, and the stiffness D of ħω = Dq² is 1860 meV Å². That is an exchange stiffness A of 8.9 pJ/m. The stiffness is for the crystal's own net moment, which is 0.50 times the sum of the model's spins. With the two so far apart, neither stiffness is given as a value. The higher magnons would be broadened by the electrons' spin flips.", "The response is on a k-mesh of 1,125 points, with a smearing of 0.1 eV.", "A metal's distant couplings converge slowly. In our test on 142 metals of up to 16 atoms, by the force theorem, a k-mesh 1.5 times as fine, with the couplings faded out by 36 Å, changed the mean-field temperature by a median 1%. It changed those stiffnesses and magnon speeds that we would give as values by a median 3%, and one in ten by over 14%, and it reversed the order's stability against small turns in 9 of the metals."]}, "run_times": {"this_property": ["r²SCAN single point (8 atoms, 147 k-points, spin-polarised, light settings): 5 s on 4 vCPUs (AMD EPYC).", "r²SCAN single point with exchange couplings (8 atoms, 1,125 k-points, spin-polarised): 8.4 min on 4 vCPUs (Intel Xeon).", "UppASD, classical Heisenberg Monte Carlo temperature scan with the model's ground state and spin waves (1 spin and 277 couplings per cell, supercells of some thousands of spins): 4.2 min on 2 vCPUs (AMD EPYC).", "Together these used 43 vCPU-minutes."]}}